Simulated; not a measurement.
{"material": "amorphous B₅₇Al₄₃ oxide", "family": "silicate glasses and oxynitrides", "design": {"base": "B", "second": "Al", "second_percent": 43, "third": null, "third_percent": 0, "fourth": null, "fourth_percent": 0, "nitrogen": 0}, "nominal_atomic_percent": {"Al": 17.2, "B": 22.8, "O": 60.0}, "method": "One cell of this glass, which learned potentials quenched from the melt and DFT then relaxed. One cell's values scatter about the glass's. Springs kept the hot anions from pairing. So fast a quench leaves more disorder than a real glass has, and the composition may really crystallise or unmix. VASP then calculated the cells in r²SCAN+rVV10 at one k-point, without spin. A cell counts as relaxed if no force is over 0.15 eV/Å. A learned potential proposes how the ions follow a strain or a field, and directions in which it slides are pinned. That can leave one cell's modulus a fifth too high. The moduli are Voigt's averages, an upper bound. Neighbours are counted within 1.32 times the cation's usual distance to its three nearest anions, and their means are over the cations. The mean bond length averages each kind of bond's median. The formation energy is from the elements' crystals and molecules, whose runs had their own cutoff and k-meshes, with no correction. The electrons' responses are plain r²SCAN's. The spectrum is of independent electrons on a finer mesh, with the empty bands raised by HSE06's shift. Tauc's line is fitted where α is 30,000 to 200,000 per cm, and no gap is given where it ends well below the cells' lowest transitions. The index is at 633 nm, from ε∞ in a finite field, with that spectrum's dispersion.", "check_against_measurements": {"summary": "Against measurements on dense films and bulk glasses of oxides and oxynitrides, this method's mean error, and its root-mean-square error in a change, were: density 1% low and 5% (45 cases); Young's modulus 18% low and 21% (29 cases); index 1% high and 3% (34 cases); dielectric constant κ 3% low and 37% (76 cases); Tauc gap 13% low and 23% (31 cases, and 1 with no value). Over amorphous materials of all sorts, they were 1% high and 2% for 50 bond lengths, and 1% high and 13% for 53 coordination numbers. No formation energy or thermal conductivity was compared.", "properties": {"density": {"bar": "met", "least_change_taken_as_resolved": "12%"}, "Young's modulus": {"bar": "missed, with an error in a change of 21% (23% among films), against a bar of 11% and 64% for predicting no change", "least_change_taken_as_resolved": "26%"}, "refractive index": {"bar": "missed, with an error in a change of 4.1% among films, against a bar of 3.5% and 19% for predicting no change", "least_change_taken_as_resolved": "7%"}, "dielectric constant κ": {"bar": "missed, with an error in a change of 37% (45% among films), against a bar of 15% and 90% for predicting no change", "least_change_taken_as_resolved": "57%"}, "Tauc gap": {"bar": "missed, with an error in a change of 23%, against a bar of 9% and 39% for predicting no change", "least_change_taken_as_resolved": "26%"}, "mean bond length": {"bar": "missed, with an error in a change of 2.7% among films, against a bar of 2% and 22% for predicting no change", "least_change_taken_as_resolved": "4%"}, "mean coordination number": {"bar": "missed, with an error in a change of 13% (15% among films), against a bar of 10% and 69% for predicting no change", "least_change_taken_as_resolved": "17%"}}}, "atoms_in_the_cell": {"Al": 17, "B": 23, "O": 60}, "density_g_per_cm3": 2.382, "youngs_modulus_gpa": 66.722, "mean_coordination": 3.65, "mean_bond_length_angstrom": 1.59, "formation_energy_ev_per_atom": -2.785, "bulk_modulus_gpa": 36.908, "shear_modulus_gpa": 27.831, "failures": [], "structure_from_the_learned_potential": {"cubic_cell_side_angstrom": 10.51, "positions_angstrom": {"Al": [[1.178, 7.16, 1.202], [3.447, 0.536, 4.771], [10.145, 4.039, 0.151], [8.833, 5.162, 5.556], [6.516, 6.378, 0.027], [8.813, 8.445, 5.591], [8.591, 0.923, 4.119], [7.307, 0.3, 9.038], [4.6, 3.494, 5.919], [8.842, 8.632, 0.33], [4.709, 3.783, 0.667], [10.221, 9.851, 8.405], [3.862, 8.084, 1.832], [4.679, 0.635, 0.692], [2.937, 9.773, 9.018], [1.159, 4.553, 4.378], [1.503, 10.116, 0.646]], "B": [[3.872, 1.173, 7.387], [1.889, 4.035, 6.773], [10.156, 3.807, 7.761], [10.141, 0.317, 1.918], [2.944, 5.351, 2.223], [1.001, 2.046, 4.712], [9.934, 0.669, 5.995], [6.553, 9.115, 6.882], [9.642, 7.147, 7.436], [6.742, 3.939, 3.97], [7.408, 4.171, 1.462], [0.878, 2.367, 2.099], [3.724, 8.075, 4.606], [6.521, 4.563, 7.631], [3.736, 3.299, 8.541], [6.318, 9.602, 1.026], [8.079, 3.224, 8.952], [3.148, 5.889, 5.6], [5.838, 6.897, 7.801], [10.023, 6.731, 3.564], [5.714, 1.73, 3.948], [4.498, 7.418, 9.809], [10.46, 6.557, 9.686]], "O": [[10.449, 6.748, 2.31], [4.036, 1.954, 8.511], [5.899, 3.546, 7.081], [0.462, 5.551, 10.429], [7.485, 9.142, 1.408], [4.131, 5.046, 5.289], [9.194, 10.215, 5.313], [6.313, 4.8, 0.794], [7.124, 8.679, 5.756], [1.751, 0.921, 4.667], [3.714, 9.388, 4.867], [6.131, 10.346, 10.315], [6.921, 1.158, 4.097], [5.746, 8.211, 7.593], [10.019, 1.757, 5.092], [10.194, 9.712, 1.171], [7.994, 7.145, 10.339], [6.403, 5.88, 7.149], [0.034, 7.772, 10.304], [3.814, 4.373, 1.994], [9.372, 3.988, 6.699], [3.97, 4.062, 9.598], [5.231, 2.193, 0.907], [1.186, 9.899, 9.347], [3.231, 3.781, 7.293], [5.059, 9.644, 1.676], [3.119, 0.223, 0.033], [0.769, 3.097, 1.012], [5.041, 7.369, 0.577], [5.672, 3.122, 4.397], [3.189, 7.236, 5.582], [8.881, 6.703, 6.41], [1.483, 3.195, 5.528], [2.13, 5.383, 3.295], [3.456, 10.419, 7.529], [8.582, 4.073, 0.853], [7.397, 4.394, 8.695], [9.912, 8.486, 7.266], [10.056, 6.326, 8.411], [2.164, 8.713, 1.466], [10.1, 5.46, 4.311], [2.783, 6.413, 1.317], [9.145, 0.917, 2.514], [4.135, 7.548, 3.424], [6.785, 10.319, 7.468], [10.323, 0.65, 7.252], [0.98, 3.868, 7.839], [7.362, 4.766, 4.795], [9.491, 7.803, 4.149], [0.939, 0.933, 1.872], [8.78, 9.847, 9.435], [7.191, 3.696, 2.706], [0.859, 2.84, 3.385], [4.078, 1.674, 6.106], [7.637, 2.002, 9.102], [9.54, 3.454, 9.02], [1.873, 5.345, 6.05], [5.316, 6.516, 9.079], [3.51, 8.159, 9.368], [4.549, 1.205, 3.58]]}}, "structure_relaxed_by_dft": {"cubic_cell_side_angstrom": 10.514, "positions_angstrom": {"Al": [[1.174, 7.151, 1.189], [3.439, 0.527, 4.782], [10.171, 4.072, 0.163], [8.838, 5.159, 5.564], [6.518, 6.381, 0.012], [8.784, 8.455, 5.573], [8.59, 0.921, 4.099], [7.295, 0.334, 9.047], [4.628, 3.452, 5.917], [8.835, 8.656, 0.321], [4.728, 3.779, 0.669], [10.198, 9.874, 8.406], [3.846, 8.074, 1.828], [4.673, 0.628, 0.68], [2.922, 9.746, 9.019], [1.166, 4.558, 4.395], [1.498, 10.117, 0.636]], "B": [[3.911, 1.15, 7.399], [1.907, 4.026, 6.788], [10.171, 3.823, 7.781], [10.148, 0.345, 1.904], [2.955, 5.347, 2.235], [0.998, 2.052, 4.723], [9.916, 0.678, 5.991], [6.538, 9.148, 6.884], [9.61, 7.162, 7.436], [6.755, 3.912, 3.972], [7.423, 4.181, 1.46], [0.901, 2.383, 2.101], [3.745, 8.072, 4.63], [6.52, 4.571, 7.628], [3.778, 3.287, 8.545], [6.311, 9.599, 1.033], [8.086, 3.254, 8.968], [3.188, 5.855, 5.604], [5.834, 6.906, 7.793], [10.018, 6.726, 3.561], [5.708, 1.697, 3.924], [4.484, 7.401, 9.815], [10.456, 6.579, 9.679]], "O": [[10.462, 6.732, 2.31], [4.103, 1.942, 8.515], [5.914, 3.537, 7.087], [0.489, 5.584, 10.427], [7.481, 9.137, 1.414], [4.137, 4.982, 5.266], [9.192, 10.216, 5.294], [6.324, 4.799, 0.777], [7.097, 8.714, 5.747], [1.744, 0.918, 4.693], [3.691, 9.383, 4.904], [6.133, 10.366, 10.327], [6.916, 1.118, 4.048], [5.752, 8.225, 7.608], [10.003, 1.767, 5.081], [10.189, 9.738, 1.16], [7.99, 7.169, 10.312], [6.38, 5.881, 7.134], [0.004, 7.79, 10.312], [3.826, 4.371, 1.989], [9.384, 4.004, 6.718], [4.0, 4.057, 9.603], [5.212, 2.185, 0.939], [1.17, 9.901, 9.337], [3.251, 3.75, 7.295], [5.039, 9.631, 1.662], [3.116, 0.203, 0.019], [0.79, 3.133, 1.024], [5.039, 7.359, 0.58], [5.693, 3.081, 4.401], [3.282, 7.203, 5.624], [8.857, 6.709, 6.402], [1.477, 3.192, 5.541], [2.148, 5.375, 3.315], [3.473, 10.408, 7.55], [8.611, 4.118, 0.869], [7.399, 4.424, 8.698], [9.841, 8.512, 7.283], [10.061, 6.342, 8.402], [2.149, 8.711, 1.46], [10.107, 5.457, 4.322], [2.787, 6.417, 1.329], [9.163, 0.963, 2.503], [4.129, 7.564, 3.429], [6.759, 10.352, 7.481], [10.291, 0.668, 7.254], [0.996, 3.868, 7.858], [7.381, 4.737, 4.797], [9.457, 7.794, 4.134], [0.954, 0.951, 1.849], [8.764, 9.881, 9.442], [7.178, 3.692, 2.693], [0.87, 2.844, 3.394], [4.105, 1.647, 6.108], [7.642, 2.032, 9.123], [9.548, 3.486, 9.043], [1.901, 5.336, 6.056], [5.319, 6.515, 9.076], [3.483, 8.129, 9.375], [4.527, 1.183, 3.576]]}}, "run_times": ["melt and quench on the learned potential PET-MAD-S 1.6 (with VASP's single points, to correct its pressure), 6 runs (100 atoms): 2,994 to 6,622 s each on 4 vCPUs (AMD EPYC, Intel Xeon).", "r²SCAN+rVV10 relaxation in VASP, 6 runs (100 atoms): 191 to 1,300 s each on 16 vCPUs (AMD EPYC, Intel Xeon).", "r²SCAN response to a field in VASP, 4 runs (100 atoms): 450 to 1,286 s each on 16 vCPUs (AMD EPYC, Intel Xeon).", "r²SCAN+rVV10 force constants in VASP, 4 runs (100 atoms): 385 to 699 s each on 16 vCPUs (AMD EPYC, Intel Xeon).", "r²SCAN+rVV10 elastic constants in VASP, 5 runs (100 atoms): 540 to 715 s each on 16 vCPUs (AMD EPYC, Intel Xeon).", "HSE06 levels in VASP, 4 runs (100 atoms): 92 to 114 s each on 16 vCPUs (AMD EPYC, Intel Xeon).", "r²SCAN optical spectrum in VASP, 4 runs (100 atoms): 302 to 354 s each on 16 vCPUs (AMD EPYC, Intel Xeon).", "r²SCAN+rVV10 elastic constants in VASP, with no result: 636 s on 16 vCPUs (Intel Xeon)."]}